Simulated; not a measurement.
{"stack_from_the_bottom_up": "N-terminated TiN(111) | Mo(110)", "subject": "The electrical resistance and the adhesion of a clean, sharp join of two conductors, as at the floor of a via in a chip's wiring.", "series": ["Sharp joins of Mo and TiN (what changes is their faces or their orientation, and with those the strains of the match)", "Sharp joins with N-terminated TiN(111) (what changes is the other conductor, and with it the match of the lattices)", "Sharp joins with Mo(110) (what changes is the other conductor, and with it the match of the lattices)"], "method": {"structure": "Plane-wave PAW r²SCAN in our DFT code, at 0 K, with a smooth cutoff centred on 510 eV and no spin–orbit coupling. The slab has 130 atoms and 70 Å², with vacuum beyond it and a dipole correction. Its crystals share one plane lattice, at which each bulk was relaxed along the normal. Each lead's outer planes keep that bulk's spacing, and the upper ones move as one block. The rest was relaxed with 12 k-points in the plane and 0.2 eV of Gaussian smearing, without spin.", "search": "The learned potentials PET-MAD-XS and PET-MAD proposed forms, in 450 relaxations and short anneals. Those varied each crystal's translation and twin, and the number of each lead's atoms at its face (by whole formula units), which come from or go to its bulk. 2 of 2 independent searches ended within 0.01 J/m² of PET-MAD's lowest. r²SCAN relaxed 1 form, and the lowest that kept both leads' crystals whole is given. The faces, their terminations and orientation, and the repeat were chosen, and not searched. The interfaces were kept sharp, so mixing and reaction weren't tried.", "resistance": "Landauer transmission at zero bias between two semi-infinite perfect crystals, from plane-wave PAW DFT in our DFT code, in r²SCAN, PBEsol and LAK (the meta-GGA of Lebeda, Aschebrock and Kümmel), all on one structure. The junction's potential comes from a slab of 252 atoms, with about 15 Å or more of each crystal, k-points that span 38 Å or more, a Gaussian smearing of 0.1 eV and no search for lower electronic states. Each crystal's potential comes from a bulk run of its own. The plane waves fade out smoothly around 510 eV in r²SCAN, 480 eV in PBEsol and 570 eV in LAK. The conductance per area, G, is averaged over the electrons' energies at 300 K, with the atoms at rest, and is summed over 74 inequivalent k-points in r²SCAN, on a fixed mesh of 18×8. With G₁ and G₂ the perfect crystals' ballistic conductances, the specific resistance is 1/G − (1/G₁ + 1/G₂)/2, a formula that takes the arriving electrons' directions to be randomised. 1 fΩ m² is 10⁻¹⁵ Ω m².", "adhesion": "The work of adhesion parts two materials. A bare lead is left with a perfect, pure face, for which any atoms come from or go to its bulk. Each half keeps the stack's plane lattice, and was shaken and relaxed by r²SCAN, with no search for reconstructions. The energies are single points with 26 k-points and 0.15 eV of smearing, extrapolated to none, each with a search for lower electronic states, which tries other magnetic orders in r²SCAN only. PBEsol and RPBE use r²SCAN's structures, scaled evenly to their own mean volume of the two leads."}, "checks_and_errors": {"resistance": "This method missed its lab check. On sharp joins of 27 pairs of elemental metals, the main method differed from the resistances measured in cold, mostly sputtered multilayers by a factor of 1.8 on average, with 16 too high, and several off by over threefold. A magnet counted by a quarter of the sum of its two spins' resistances. Without the 4 pairs that mix most in those samples the mean factor was 1.6. Where two pairs' measurements differ by over 75%, it ordered them rightly 83% of the time. Through a layer of h-BN it was many orders of magnitude under the one measurement, whose transferred sheet may not have been in clean contact. We found no usable measurement for a conducting liner, a residue or a compound's join. As a second code, SIESTA with TBtrans repeated 88 of our smaller junctions in PBEsol, on the same structures and by the same formula. Of those, 53 had a liner or residue, and 81 were drawn at random. It gave no result on 2 more. It hadn't finished 2 more. Our DFT code's whole resistance differed from SIESTA's by a median 1.9%, and by at most 17%.", "adhesion": "Works of adhesion missed our lab check, on 12 similar pairs, nearly all with Cu. Clean cells at 0 K differed from the measurements, most of which were made hot, by 99% of their size on average (10 too high).", "our_tests_of_these_stacks": "In 12 stacks, longer leads with refined k-points moved the resistance by under 4%, but by 9% through graphene. In eight, denser k-points moved the work by under 1%. Relaxing 4 Å more of each lead moved the work by up to 3%, and the resistance by up to 4% in six joins and by 5, 9 and 21% through three crystalline films. In 12 joins drawn at random, a search of twice the effort from another seed found a form over 0.01 J/m² lower once, by 0.02 J/m². Another orientation can change both values far more. ", "limits": "A real join is often rough, mixed or contaminated. A small repeat has no widely spaced misfit dislocations, and fixes the crystals' orientation and strain."}, "layers_in_r²SCAN": {"lower TiN": {"crystal": "rock salt", "surface_cells": 9, "principal_strains_in_the_plane_percent": [0.7, -0.4], "strain_along_the_normal_percent": -0.1}, "upper Mo": {"crystal": "bcc", "surface_cells": 10, "principal_strains_in_the_plane_percent": [0.4, -0.6], "strain_along_the_normal_percent": 0.2, "least_angle_between_its_closest_rows_of_metal_atoms_and_those_of_the_crystal_below_deg": 0}, "atoms_added_to_the_lower_and_the_upper_lead's_perfect_face": [0, -1]}, "resistance": {"by_method": {"r²SCAN": {"specific_resistance_fOhm_m2": 1.33, "conductance_per_fOhm_m2": 0.4671, "perfect_crystal's_ballistic_conductance_per_fOhm_m2": {"lower TiN": 1.32, "upper Mo": 1.15}, "percent_of_channels_reflected": {"lower TiN": 64.6, "upper Mo": 59.2}, "percent_that_must_reflect_for_want_of_a_channel_at_the_same_wavevector_of_this_cell": {"lower TiN": 16.0, "upper Mo": 3.0}, "change_in_the_resistance_on_every_other_k_point_percent": -1.4}, "PBEsol": {"specific_resistance_fOhm_m2": 1.27, "conductance_per_fOhm_m2": 0.4846, "perfect_crystal's_ballistic_conductance_per_fOhm_m2": {"lower TiN": 1.32, "upper Mo": 1.19}, "percent_of_channels_reflected": {"lower TiN": 63.3, "upper Mo": 59.4}, "percent_that_must_reflect_for_want_of_a_channel_at_the_same_wavevector_of_this_cell": {"lower TiN": 13.0, "upper Mo": 4.0}, "change_in_the_resistance_on_every_other_k_point_percent": -1.3}, "LAK": {"specific_resistance_fOhm_m2": 1.38, "conductance_per_fOhm_m2": 0.4518, "perfect_crystal's_ballistic_conductance_per_fOhm_m2": {"lower TiN": 1.32, "upper Mo": 1.11}, "percent_of_channels_reflected": {"lower TiN": 65.8, "upper Mo": 59.1}, "percent_that_must_reflect_for_want_of_a_channel_at_the_same_wavevector_of_this_cell": {"lower TiN": 19.0, "upper Mo": 3.0}, "change_in_the_resistance_on_every_other_k_point_percent": -1.4}}, "range_across_methods_as_percent_of_their_mean": 8.8, "what_it_adds_to_a_via_of_10_by_10_nm_in_r²SCAN_ohm": 13.3, "specific_resistance_if_the_join_scattered_every_electron_at_random_from_r²SCAN's_leads_fOhm_m2": 0.815}, "adhesion": {"lower TiN | upper Mo": {"work_of_adhesion_J_m2": {"r²SCAN": 4.62, "PBEsol": 5.59, "RPBE": 3.86}, "work_functions_of_the_parted_faces_in_r²SCAN_eV": {"lower half": 6.86, "upper half": 4.55}}}, "with_copper_for_comparison": {"N-terminated TiN(111) | Cu(111)": {"specific_resistance_fOhm_m2": {"r²SCAN": 1.73, "PBEsol": 1.53, "LAK": 1.83}, "work_of_adhesion_J_m2": {"r²SCAN": 1.87, "PBEsol": 2.2, "RPBE": 0.97}}, "Cu(111) | Mo(110)": {"specific_resistance_fOhm_m2": {"r²SCAN": 1.46, "PBEsol": 1.39, "LAK": 1.53}, "work_of_adhesion_J_m2": {"r²SCAN": 3.58, "PBEsol": 3.82, "RPBE": 2.85}}}, "bonds_and_charges_in_r²SCAN": {"lower TiN | upper Mo": {"spacing_of_the_two_first_layers_A": 1.24, "their_ranges_of_heights_A": [0.05, 0.05], "pairs_of_the_two_materials": {"N-Mo": {"shortest_A": 2.07, "within_2.59_A": {"per_nm2": 38.6, "mean_A": 2.13}}, "Ti-Mo": {"shortest_A": 2.92, "within_3.48_A": {"per_nm2": 38.6, "mean_A": 3.01}}}, "atoms_at_the_interface": {"lower TiN": {"N": {"atoms": 9, "mean_bader_charge_e": -1.67}}, "upper Mo": {"Mo": {"atoms": 9, "mean_bader_charge_e": 0.75}}}}, "the leads' deeper relaxed planes": {"lower TiN": {"Ti": {"atoms": 18, "mean_bader_charge_e": 1.83}, "N": {"atoms": 18, "mean_bader_charge_e": -1.83}}, "upper Mo": {"Mo": {"atoms": 20, "mean_bader_charge_e": 0.02}}}, "net_bader_charge_e_per_nm2": {"lower TiN": -9.8, "upper Mo": 9.8}}, "structure": {"about": "The relaxed slab. Its first 36 atoms and its next 20 are perfect crystal, which the lower and the upper lead continue.", "cell_A": [[5.2042, 0.0, 0.0], [-2.4833, 13.4508, 0.0], [0.0, 0.0, 34.0]], "atoms_A": [["Ti", 2.646, 4.475, 10.162], ["Ti", 2.673, 7.464, 10.162], ["Ti", 2.699, 10.453, 10.162], ["Ti", 0.005, -0.008, 10.162], ["Ti", 0.031, 2.981, 10.162], ["Ti", 0.058, 5.97, 10.162], ["Ti", 0.084, 8.959, 10.162], ["Ti", 0.11, 11.948, 10.162], ["Ti", 2.62, 1.486, 10.162], ["N", 3.528, 5.968, 8.941], ["N", -1.65, 8.958, 8.941], ["N", -1.624, 11.947, 8.941], ["N", 0.886, 1.485, 8.941], ["N", 0.912, 4.474, 8.941], ["N", 0.939, 7.463, 8.941], ["N", 0.965, 10.452, 8.941], ["N", 3.475, -0.01, 8.941], ["N", 3.501, 2.979, 8.941], ["Ti", 1.794, 5.967, 7.721], ["Ti", 1.82, 8.956, 7.721], ["Ti", 1.847, 11.945, 7.721], ["Ti", 4.356, 1.484, 7.721], ["Ti", -0.821, 4.473, 7.721], ["Ti", -0.795, 7.462, 7.721], ["Ti", -0.769, 10.451, 7.721], ["Ti", 1.741, -0.011, 7.721], ["Ti", 1.767, 2.978, 7.721], ["N", 2.675, 7.46, 6.5], ["N", 2.702, 10.449, 6.5], ["N", 0.007, -0.012, 6.5], ["N", 0.033, 2.977, 6.5], ["N", 0.06, 5.966, 6.5], ["N", 0.086, 8.955, 6.5], ["N", 0.113, 11.944, 6.5], ["N", 2.622, 1.482, 6.5], ["N", 2.649, 4.471, 6.5], ["Mo", 3.103, 6.134, 24.258], ["Mo", 0.253, 7.479, 24.258], ["Mo", 2.607, 8.824, 24.258], ["Mo", -0.244, 10.169, 24.258], ["Mo", 2.11, 11.514, 24.258], ["Mo", -0.74, 12.859, 24.258], ["Mo", 4.097, 0.754, 24.258], ["Mo", 1.246, 2.099, 24.258], ["Mo", 3.6, 3.444, 24.258], ["Mo", 0.75, 4.789, 24.258], ["Mo", 1.678, 6.807, 26.489], ["Mo", -1.172, 8.152, 26.489], ["Mo", 1.182, 9.497, 26.489], ["Mo", -1.669, 10.842, 26.489], ["Mo", 0.685, 12.187, 26.489], ["Mo", 0.318, 0.081, 26.489], ["Mo", 2.672, 1.426, 26.489], ["Mo", -0.179, 2.771, 26.489], ["Mo", 2.175, 4.116, 26.489], ["Mo", -0.676, 5.462, 26.489], ["N", 0.902, 1.532, 16.243], ["N", 0.844, 4.483, 16.232], ["N", 0.879, 7.439, 16.247], ["N", 1.003, 10.442, 16.284], ["N", 3.537, 0.042, 16.259], ["N", 3.467, 3.014, 16.235], ["N", 3.452, 5.953, 16.236], ["N", 3.539, 8.93, 16.265], ["N", -1.54, 11.981, 16.281], ["Ti", 4.37, 1.503, 15.022], ["Ti", 4.361, 4.484, 15.01], ["Ti", -0.807, 7.453, 15.029], ["Ti", -0.744, 10.449, 15.059], ["Ti", 1.767, 0.0, 15.04], ["Ti", 1.763, 2.998, 15.01], ["Ti", 1.768, 5.968, 15.022], ["Ti", 1.828, 8.949, 15.042], ["Ti", 1.877, 11.95, 15.057], ["N", 0.023, 2.988, 13.828], ["N", 0.039, 5.974, 13.828], ["N", 0.082, 8.962, 13.847], ["N", 0.128, 11.952, 13.855], ["N", 2.623, 1.494, 13.837], ["N", 2.629, 4.482, 13.824], ["N", 2.659, 7.468, 13.837], ["N", 2.711, 10.457, 13.855], ["N", 0.019, -0.002, 13.847], ["Ti", 3.494, 2.98, 12.582], ["Ti", 3.508, 5.976, 12.585], ["Ti", -1.657, 8.97, 12.589], ["Ti", -1.617, 11.958, 12.593], ["Ti", 0.888, 1.491, 12.585], ["Ti", 0.896, 4.477, 12.584], ["Ti", 0.924, 7.473, 12.586], ["Ti", 0.967, 10.466, 12.593], ["Ti", 3.482, 0.0, 12.59], ["N", -0.83, 4.479, 11.366], ["N", -0.804, 7.468, 11.372], ["N", -0.768, 10.457, 11.379], ["N", 1.746, -0.007, 11.376], ["N", 1.763, 2.985, 11.367], ["N", 1.783, 5.973, 11.367], ["N", 1.816, 8.962, 11.377], ["N", 1.851, 11.95, 11.379], ["N", 4.358, 1.488, 11.371], ["Mo", 2.533, 4.494, 17.504], ["Mo", -0.069, 5.982, 17.487], ["Mo", 2.568, 7.492, 17.472], ["Mo", 0.034, 9.017, 17.478], ["Mo", 2.744, 10.553, 17.467], ["Mo", 0.241, 12.043, 17.504], ["Mo", 0.105, 0.073, 17.517], ["Mo", 2.644, 1.547, 17.51], ["Mo", -0.026, 3.017, 17.507], ["Mo", 0.832, 4.786, 19.807], ["Mo", 3.208, 6.127, 19.814], ["Mo", 0.344, 7.475, 19.808], ["Mo", 2.632, 8.83, 19.813], ["Mo", -0.295, 10.19, 19.844], ["Mo", 2.025, 11.531, 19.822], ["Mo", -0.828, 12.874, 19.793], ["Mo", 4.038, 0.768, 19.772], ["Mo", 1.237, 2.117, 19.77], ["Mo", 3.643, 3.456, 19.785], ["Mo", -0.659, 5.451, 22.031], ["Mo", 1.694, 6.801, 22.032], ["Mo", -1.158, 8.151, 22.04], ["Mo", 1.191, 9.505, 22.041], ["Mo", -1.677, 10.861, 22.043], ["Mo", 0.663, 12.208, 22.043], ["Mo", 0.294, 0.092, 22.032], ["Mo", 2.658, 1.428, 22.025], ["Mo", -0.181, 2.764, 22.026], ["Mo", 2.185, 4.106, 22.029]]}, "run_times": ["r²SCAN relaxation of a bulk crystal, in our DFT code, 2 runs (1 to 2 atoms): 5 s each on 8 vCPUs (AMD EPYC).", "r²SCAN relaxation of the bulk crystals on their common plane lattice, in our DFT code (2 atoms): 49 s on 16 vCPUs (AMD EPYC).", "search for the stack's forms with the learned potentials PET-MAD-XS and PET-MAD, 2 runs (130 atoms): 532 to 650 s each on 16 vCPUs (AMD EPYC, Intel Xeon).", "r²SCAN relaxation of the stack, in our DFT code (130 atoms): 837 s on 16 vCPUs (AMD EPYC).", "r²SCAN single point of a strained bulk crystal, in our DFT code (1 atoms): 51 s on 16 vCPUs (AMD EPYC).", "r²SCAN single point, in our DFT code, 3 runs (50 to 130 atoms): 32 to 79 s each on one H200.", "r²SCAN relaxation of one of the parted halves, in our DFT code, 2 runs (50 to 81 atoms): 10 s each on one H200.", "PBEsol relaxation of a bulk crystal, in our DFT code (2 atoms): 9 s on 16 vCPUs (AMD EPYC).", "PBEsol relaxation of a bulk crystal, in our DFT code (1 atoms): 5 s on 8 vCPUs (AMD EPYC).", "PBEsol single point, in our DFT code, 3 runs (50 to 130 atoms): 16 to 36 s each on one H200.", "RPBE relaxation of a bulk crystal, in our DFT code (2 atoms): 11 s on 16 vCPUs (AMD EPYC).", "RPBE relaxation of a bulk crystal, in our DFT code (1 atoms): 5 s on 8 vCPUs (AMD EPYC).", "RPBE single point, in our DFT code, 3 runs (50 to 130 atoms): 17 to 38 s each on one H200.", "PBEsol single point of a strained bulk crystal, in our DFT code (1 atoms): 21 s on 16 vCPUs (AMD EPYC).", "RPBE single point of a strained bulk crystal, in our DFT code (1 atoms): 27 s on 16 vCPUs (AMD EPYC).", "r²SCAN transmission in our DFT code (252 atoms): 109 s on one H200.", "PBEsol transmission in our DFT code (252 atoms): 106 s on one H200.", "LAK transmission in our DFT code (252 atoms): 126 s on one H200."]}